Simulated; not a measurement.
{"formula": "TiVMoAl", "space_group": "F-43m", "property": "magnetic moments under pressure", "method": {"name": "r²SCAN, from cells of slightly less and more volume with the shape and atoms relaxed, at 0 K", "program": "dft", "known_error": "In our tests of r²SCAN on three strongly magnetic metals, the net moment's fall with pressure was within 12% of the measured one in two of them, but three times too small in YFe₂, and in 29 crystals whose d ln m/d ln V was 1 or more, another meta-GGA found no magnetic order in half, and typically differed by a factor of two in the rest."}, "notes": ["The remaining notes are on the crystal's structure and ground state.", "r²SCAN can give a metal moments that are too large, or that the real one lacks, and can choose the wrong order."], "values": {"log_moment_slope_with_log_volume": 3.74, "hydrostatic_bulk_modulus_GPa": 156}, "structure": {"cell": {"a": 6.231}, "sites": [["Ti", "4a", 0, 0, 0], ["V", "4b", 0.5, 0.5, 0.5], ["Mo", "4c", 0.25, 0.25, 0.25], ["Al", "4d", 0.75, 0.75, 0.75]], "relaxed_in": "r²SCAN", "starting_structure": "a calculated one from the Alexandria database"}, "ground_state": {"method": "r²SCAN", "program": "dft", "energy_above_hull_meV_per_atom": 28, "magnetic_order": "ferrimagnetic"}, "notes_on_the_results": {"notes": ["With 2% less and more volume (steps of 0.02 in ln V), and the shape and atoms relaxed, in the same magnetic order, the pressure changes by +3.26 and −3.00 GPa, which is a bulk modulus of 156 GPa.", "The integral of the spin density's size, which is 0.72 μB per atom, changes by −7.59% when squeezed and by +7.36% when stretched, so d ln m/d ln V is 3.74. The net moment changes by −0.002 and 0.000 μB per formula unit."]}, "run_times": {"this_property": ["r²SCAN relaxation in a fixed cell, 3 runs (4 atoms, 15×15×15 k-mesh, spin-polarised, 1 step): 7 to 9 s each on 16 vCPUs, summing to 24 s."]}}